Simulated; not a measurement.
{"formula": "Cu5V2O10", "space_group": "P2_1/c", "property": "electronic permittivity and Born charges", "method": {"name": "HSE06 perturbation theory, with the ions held, on the structure from r²SCAN, in its magnetic order", "program": "dft", "known_error": "In our tests of HSE06 on 15 magnetic insulators, beside four in which it gave no value or didn't finish, the electronic permittivity was typically 6% from the measured one, and no crystal's mean error was much over 10%, except in two compounds of Eu, whose values were 20 and 51% too high."}, "notes": ["The indices and the reflectance, at normal incidence, hold well below the gap and above the vibrations, and the polarisability is by Clausius and Mossotti's relation. A single permittivity is a mean over directions, and the single index and the reflectance follow from the mean electronic permittivity. The principal indices are listed lowest first, and the birefringence is their spread.", "Tensors have x along a and y in the plane of a and b, and a Born tensor is that of the atom at its site's listed position, with a row for each direction of the field. An element's sites are numbered in the structure's order.", "The structure's stability wasn't tested in HSE06.", "The remaining notes are on the crystal's structure and ground state.", "r²SCAN can choose the wrong magnetic order, or give one to a crystal that really has none."], "caution": "Some of these results are doubtful; see the notes after them.", "structure": {"cell": {"a": 8.376, "b": 6.183, "c": 16.195, "beta": 108.29}, "sites": [["Cu", "4e", 0.0245, 0.0704, 0.0875], ["Cu", "4e", 0.0609, 0.576, 0.1033], ["Cu", "4e", 0.159, 0.1333, 0.7812], ["Cu", "4e", 0.2696, 0.2339, 0.9806], ["Cu", "4e", 0.3688, 0.1991, 0.6727], ["V", "4e", 0.2164, 0.669, 0.8309], ["V", "4e", 0.4358, 0.6865, 0.6066], ["O", "4e", 0.0382, 0.1926, 0.9743], ["O", "4e", 0.0737, 0.6544, 0.7277], ["O", "4e", 0.1317, 0.1991, 0.6604], ["O", "4e", 0.1716, 0.0465, 0.3919], ["O", "4e", 0.1878, 0.5797, 0.3744], ["O", "4e", 0.2928, 0.6198, 0.1133], ["O", "4e", 0.3328, 0.0649, 0.0855], ["O", "4e", 0.3962, 0.1594, 0.7978], ["O", "4e", 0.4055, 0.6502, 0.8199], ["O", "4e", 0.4901, 0.2473, 0.4739]], "relaxed_in": "r²SCAN", "starting_structure": "a measured one from the Crystallography Open Database"}, "values": {"electronic_permittivity": 4.55, "refractive_index": 2.13, "principal_refractive_indices": [2.07, 2.114, 2.214], "birefringence": 0.144, "reflectance_below_the_gap": 0.131, "electronic_polarisability_Å3_per_formula_unit": 25.8, "electronic_permittivity_tensor": [[4.9, 0, 0.03], [0, 4.47, 0], [0.03, 0, 4.29]], "born_charges_e": [{"site": "Cu1", "mean": 2.25, "tensor": [[2.01, 0.41, -0.11], [-0.11, 2.17, 0.63], [-0.46, 0.21, 2.56]]}, {"site": "Cu2", "mean": 2.12, "tensor": [[2.58, -0.25, 0.27], [0.29, 2.16, -0.43], [-0.08, -0.46, 1.61]]}, {"site": "Cu3", "mean": 2.07, "tensor": [[2.42, 0.12, -0.15], [0.09, 1.93, -0.4], [0.6, -0.26, 1.88]]}, {"site": "Cu4", "mean": 2.21, "tensor": [[2.49, -0.03, 0.33], [-0.09, 2.01, -0.53], [-0.25, -0.59, 2.15]]}, {"site": "Cu5", "mean": 2.53, "tensor": [[2.85, -0.09, -0.23], [0.25, 2.43, -0.19], [-0.12, -0.11, 2.3]]}, {"site": "V1", "mean": 4.17, "tensor": [[4.4, -0.07, 0.2], [0.26, 4.62, 0.22], [0.27, -0.11, 3.5]]}, {"site": "V2", "mean": 4.25, "tensor": [[4.34, -0.03, -0.06], [-0.22, 4.45, -0.06], [0.52, 0.31, 3.95]]}, {"site": "O1", "mean": -1.98, "tensor": [[-1.75, -0.14, -0.17], [0, -2.06, 0.02], [0.19, 0.34, -2.13]]}, {"site": "O2", "mean": -1.85, "tensor": [[-1.74, -0.18, -1.06], [-0.26, -1.14, -0.31], [-0.87, -0.06, -2.68]]}, {"site": "O3", "mean": -1.89, "tensor": [[-1.92, 0, -0.06], [-0.11, -1.93, 0.24], [-0.17, 0.15, -1.82]]}, {"site": "O4", "mean": -2.06, "tensor": [[-1.66, 0.51, 0.35], [0.84, -2.86, -1.22], [0.59, -1.0, -1.65]]}, {"site": "O5", "mean": -2.09, "tensor": [[-1.44, -0.43, 0.43], [-0.65, -3.34, 0.63], [0.39, 0.34, -1.48]]}, {"site": "O6", "mean": -2.15, "tensor": [[-2.89, -1.38, 0.02], [-1.48, -2.69, 0.26], [0.06, 0.29, -0.87]]}, {"site": "O7", "mean": -2.08, "tensor": [[-1.31, 0.86, -0.27], [1.14, -3.31, 0.19], [-0.4, 0.87, -1.63]]}, {"site": "O8", "mean": -2.04, "tensor": [[-2.03, -0.13, -0.95], [-0.24, -0.91, -0.32], [-1.44, -0.15, -3.16]]}, {"site": "O9", "mean": -1.83, "tensor": [[-4.02, 0.12, 0.27], [-0.02, -0.8, -0.06], [0.06, -0.03, -0.66]]}, {"site": "O10", "mean": -1.64, "tensor": [[-2.31, -0.46, 1.17], [-0.32, -0.72, 0.35], [1.09, 0.35, -1.89]]}]}, "ground_state": {"method": "r²SCAN", "program": "dft", "energy_above_hull_meV_per_atom": 14, "magnetic_order": "ferrimagnetic"}, "notes_on_the_results": {"notes": ["Where the gap without exact exchange is narrow or closed, as it is here, HSE06's electronic permittivity can be far off.", "The remaining notes are on the crystal's structure and ground state.", "Without a U, the gap in r²SCAN of a compound with moments on an open d shell can be several times too narrow."]}, "run_times": {"this_property": ["HSE06 single point (68 atoms, 12 k-points, spin-polarised): 7.7 min on 16 vCPUs (Intel Xeon).", "HSE06 DFPT permittivity and Born charges with their ground state (68 atoms, 12 k-points, further k-points of its own for the field's response, spin-polarised): 34 min on 32 vCPUs (AMD EPYC).", "Together these used 20 vCPU-hours."]}}